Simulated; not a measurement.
{"material": "amorphous La₀.₇Nb₀.₃O₁.₈ on monolayer MoS₂", "family": "amorphous insulators on monolayer channels", "design": {"channel": "MoS2", "host": "La", "guest": "Nb", "share": 0.3, "nitrogen": 0}, "what": "one periodic stack of amorphous La₀.₇Nb₀.₃O₁.₈ and monolayer MoS₂, with two interfaces", "formula": "La25Mo12Nb11H8O69S24", "method": "A stack is periodic, with one perfect trigonal prismatic sheet of 12 formula units between the two faces of a film of the insulator. The film was melted and quenched alone by the learned potential PET-MAD, with every mass set to 25 u, and four hydrogens on each face, which extra anions balance (two H₂O in an oxide). Restraints kept it within 21 Å, the anions apart, and each hydrogen on an anion near its face. That potential, with D3's dispersion, laid the sheet on the film and set the stack's height. Then r²SCAN+rVV10 relaxed its atoms for up to about eight steps at Γ, and r²SCAN at one other k-point lined up the sheet and the film's middle by the potentials at their atoms. The insulator's edges are medians over 6 cells of the glass alone, which PET-MAD quenched and r²SCAN relaxed. They are from PBE0 with 1/ε∞ of exact exchange, in one snapshot of PET-MAD's zero-point and 300 K vibrations. The sheet is cut from the 2H crystal, as r²SCAN+rVV10 relaxes that. Its edges are the free sheet's in HSE06, each moved as spin–orbit coupling moves r²SCAN's. The code is our DFT code, but for the crystal, the spin–orbit shifts and the glass's ε∞, which are VASP's.", "check_against_measurements": {"summary": "This method failed its check, against 20 barriers for holes by photoemission on MoS₂ and WS₂ of one or more layers. A change of insulator was 1.31 eV off (root mean square), where 0.5 was allowed and predicting no change gives 1.28. The values were 1.0 eV off, and the worst, one each of TiO₂ and ZnO, 2.5 eV. Three changes of channel on silica were 0.95 eV off, against 0.57. Six conduction edges by internal photoemission were from 0.4 eV too low to 1.4 eV too high. These figures are from before hydrogen was tethered to the anions in the melt. The channel's gap, which the barrier for electrons subtracts, is unchecked, as are the density, the permittivity and the bonds.", "properties": {}}, "caveats": ["The barriers rest on the dipoles of the film's faces, which the potential and the assumed amount of hydrogen set, and the standard errors leave that out. The potential feels no long-range field, and nothing keeps a film unpolarised. So a stack's barriers are for the film's middle, between faces whose own can differ by 2 eV. An insulator that is grown on a sheet may meet it quite differently, and its screening of the sheet's gap isn't included.", "A stack has a gap if r²SCAN gives it over 0.3 eV at its one k-point. The others are averaged in, and the mean is unsound if they are the majority.", "By our own rule, a cell is partly crystallised if its cations' strongest Bragg peak is over half a perfect crystal's. Glassy ones have 0.15 to 0.4 of it, and some lie between.", "The hybrid's gaps of these glasses can miss those of real films by about 2 eV either way. Silica's is 9.9 eV against a measured 8.9 (Afanas'ev and Stesmans, 2000).", "The quick quench leaves defects in some films, such as molecules of water, or silicon with under four anions."], "this_stack": {"electron_barrier_ev": 2.769, "hole_barrier_ev": 0.524, "r2scan_gap_at_one_k_point_ev": 1.644}, "mean_of_all_stacks": {"electron_barrier_ev": 3.017, "hole_barrier_ev": 0.274, "percent_with_a_gap": 100.0}, "partly_crystallised": false, "strongest_bragg_peak_of_the_cations": 0.317, "closest_pair_across_without_hydrogen": {"atoms": "S–O", "angstrom": 2.92}, "hydrogens_on_no_anion": 0, "oxygens_with_two_or_more_hydrogens": 2, "quench_ps": 13.8, "structure_from_learned_potential": {"lattice_angstrom": [[11.0, 0.0, 0.0], [-5.5, 9.526, 0.0], [0.0, 0.0, 24.241]], "sites_fractional": [["Mo", 0.1359, 0.6539, 0.068], ["S", 0.8022, 0.3204, 0.0041], ["S", 0.8017, 0.32, 0.1325], ["Mo", 0.3028, 0.9863, 0.0663], ["S", 0.9688, 0.6521, 0.0034], ["S", 0.97, 0.6556, 0.1322], ["Mo", 0.1356, 0.1535, 0.0667], ["S", 0.801, 0.8185, 0.0036], ["S", 0.8038, 0.8229, 0.131], ["Mo", 0.3017, 0.4857, 0.0689], ["S", 0.969, 0.1543, 0.0028], ["S", 0.9691, 0.1517, 0.1312], ["Mo", 0.4685, 0.8195, 0.0684], ["S", 0.1345, 0.4853, 0.0052], ["S", 0.1342, 0.4861, 0.1324], ["Mo", 0.4667, 0.3178, 0.0683], ["S", 0.1359, 0.9872, 0.0022], ["S", 0.1366, 0.9879, 0.1294], ["Mo", 0.6351, 0.6542, 0.069], ["S", 0.3024, 0.3209, 0.0034], ["S", 0.3001, 0.3178, 0.1321], ["Mo", 0.8023, 0.9865, 0.0669], ["S", 0.4676, 0.6523, 0.005], ["S", 0.4681, 0.6535, 0.1337], ["Mo", 0.6351, 0.1531, 0.068], ["S", 0.3035, 0.8182, 0.0028], ["S", 0.3024, 0.8215, 0.1316], ["Mo", 0.8038, 0.4868, 0.0688], ["S", 0.4699, 0.1542, 0.0034], ["S", 0.4661, 0.1521, 0.1312], ["Mo", 0.9692, 0.8201, 0.0668], ["S", 0.6353, 0.4858, 0.007], ["S", 0.6354, 0.4863, 0.1326], ["Mo", 0.9675, 0.3187, 0.0684], ["S", 0.6341, 0.9855, 0.0038], ["S", 0.6369, 0.9864, 0.1319], ["O", 0.8803, 0.7367, 0.3647], ["O", 0.4557, 0.3597, 0.5533], ["O", 0.4647, 0.2879, 0.4121], ["O", 0.616, 0.656, 0.5274], ["O", 0.2607, 0.2317, 0.7027], ["O", 0.1555, 0.9184, 0.7557], ["O", 0.1697, 0.5633, 0.3314], ["Nb", 0.643, 0.3134, 0.4278], ["La", 0.9596, 0.1886, 0.6981], ["O", 0.0605, 0.703, 0.4307], ["O", 0.8348, 0.7953, 0.2505], ["La", 0.2973, 0.4841, 0.7064], ["O", 0.6336, 0.7569, 0.8884], ["Nb", 0.2154, 0.8553, 0.5746], ["O", 0.221, 0.7198, 0.526], ["La", 0.4075, 0.6814, 0.838], ["La", 0.8631, 0.6513, 0.8186], ["Nb", 0.0307, 0.4858, 0.7746], ["Nb", 0.0653, 0.3155, 0.5525], ["O", 0.1321, 0.1857, 0.4116], ["O", 0.3302, 0.8172, 0.393], ["O", 0.7359, 0.4645, 0.5829], ["O", 0.6803, 0.5343, 0.8874], ["O", 0.4855, 0.6269, 0.7606], ["La", 0.4994, 0.2441, 0.306], ["La", 0.8649, 0.1246, 0.4343], ["O", 0.7869, 0.2091, 0.6446], ["Nb", 0.6089, 0.5342, 0.5835], ["O", 0.0093, 0.8125, 0.5363], ["O", 0.7191, 0.4928, 0.4591], ["O", 0.1075, 0.9026, 0.2511], ["O", 0.9127, 0.864, 0.8594], ["La", 0.1656, 0.2926, 0.8653], ["O", 0.7245, 0.3575, 0.3584], ["La", 0.7463, 0.9677, 0.2725], ["O", 0.8198, 0.068, 0.8506], ["O", 0.1222, 0.3689, 0.7852], ["O", 0.5752, 0.1296, 0.25], ["O", 0.7379, 0.0673, 0.354], ["La", 0.3282, 0.8513, 0.7172], ["O", 0.3001, 0.2989, 0.3056], ["O", 0.0547, 0.099, 0.7827], ["O", 0.7686, 0.0006, 0.7439], ["O", 0.8541, 0.3125, 0.756], ["O", 0.5051, 0.8427, 0.3091], ["La", 0.2028, 0.5887, 0.4322], ["O", 0.5973, 0.4865, 0.2892], ["La", 0.8521, 0.9096, 0.5613], ["O", 0.6473, 0.8967, 0.5934], ["O", 0.5724, 0.2434, 0.8612], ["O", 0.6266, 0.4577, 0.7816], ["Nb", 0.8778, 0.9658, 0.807], ["O", 0.9126, 0.5814, 0.2877], ["O", 0.4847, 0.5397, 0.6353], ["Nb", 0.5241, 0.9356, 0.3773], ["O", 0.201, 0.5156, 0.8874], ["La", 0.661, 0.126, 0.802], ["La", 0.6368, 0.7778, 0.6966], ["O", 0.9878, 0.3668, 0.4164], ["La", 0.4181, 0.5745, 0.3135], ["O", 0.6479, 0.7198, 0.3343], ["O", 0.8806, 0.1456, 0.5359], ["O", 0.884, 0.9198, 0.4603], ["O", 0.9866, 0.0164, 0.6395], ["Nb", 0.2711, 0.1139, 0.7563], ["O", 0.6056, 0.8908, 0.4385], ["O", 0.1415, 0.3169, 0.6199], ["La", 0.253, 0.1719, 0.6048], ["O", 0.1973, 0.0063, 0.3553], ["La", 0.4212, 0.7122, 0.5722], ["O", 0.7618, 0.7051, 0.6284], ["La", 0.6889, 0.716, 0.4263], ["La", 0.9872, 0.8165, 0.6795], ["La", 0.6554, 0.1096, 0.5723], ["O", 0.9573, 0.6029, 0.7365], ["Nb", 0.5233, 0.3744, 0.8416], ["La", 0.1073, 0.9392, 0.4547], ["La", 0.9347, 0.5811, 0.5132], ["O", 0.138, 0.1904, 0.5238], ["O", 0.408, 0.9161, 0.5931], ["O", 0.3935, 0.713, 0.6647], ["O", 0.4831, 0.8972, 0.788], ["O", 0.0697, 0.4491, 0.6902], ["O", 0.9713, 0.4187, 0.562], ["O", 0.8566, 0.214, 0.2479], ["O", 0.227, 0.6432, 0.7695], ["O", 0.4319, 0.11, 0.7407], ["O", 0.0687, 0.6965, 0.6188], ["O", 0.4051, 0.5509, 0.4064], ["O", 0.4026, 0.4511, 0.8663], ["O", 0.3209, 0.2127, 0.8237], ["O", 0.9759, 0.5238, 0.8418], ["O", 0.2665, 0.0208, 0.5308], ["O", 0.5161, 0.1008, 0.3781], ["La", 0.34, 0.3543, 0.4692], ["Nb", 0.1516, 0.1442, 0.3392], ["Nb", 0.7816, 0.6498, 0.2993], ["O", 0.2251, 0.4651, 0.5144], ["O", 0.828, 0.7981, 0.7545], ["La", 0.9344, 0.378, 0.3208], ["O", 0.6865, 0.2092, 0.4766], ["O", 0.22, 0.9629, 0.6433], ["O", 0.9817, 0.0912, 0.3094], ["La", 0.8811, 0.4516, 0.6553], ["La", 0.1227, 0.759, 0.3335], ["H", 0.5421, 0.1009, 0.2129], ["H", 0.0046, 0.8679, 0.246], ["H", 0.7725, 0.2129, 0.2345], ["H", 0.1445, 0.9234, 0.2138], ["H", 0.6444, 0.6738, 0.894], ["H", 0.6871, 0.5122, 0.9259], ["H", 0.7211, 0.8355, 0.9011], ["H", 0.1187, 0.5269, 0.8851]]}, "structure_after_r2scan": {"lattice_angstrom": [[11.0, 0.0, 0.0], [-5.5, 9.526, 0.0], [0.0, 0.0, 24.241]], "sites_fractional": [["Mo", 0.0888, 0.647, 0.0689], ["S", 0.7564, 0.3151, 0.004], ["S", 0.7556, 0.3141, 0.1331], ["Mo", 0.2563, 0.9812, 0.0674], ["S", 0.9227, 0.6471, 0.0042], ["S", 0.9226, 0.6481, 0.1335], ["Mo", 0.0891, 0.1478, 0.0671], ["S", 0.7571, 0.8136, 0.0046], ["S", 0.7559, 0.8155, 0.1326], ["Mo", 0.255, 0.4812, 0.0685], ["S", 0.923, 0.1492, 0.0028], ["S", 0.924, 0.1467, 0.1321], ["Mo", 0.4228, 0.8139, 0.0682], ["S", 0.0876, 0.4807, 0.0047], ["S", 0.0885, 0.4803, 0.1337], ["Mo", 0.4215, 0.3134, 0.0685], ["S", 0.0889, 0.98, 0.0029], ["S", 0.0893, 0.9826, 0.1312], ["Mo", 0.5887, 0.648, 0.069], ["S", 0.2561, 0.3155, 0.0034], ["S", 0.2544, 0.3134, 0.1325], ["Mo", 0.757, 0.9815, 0.0675], ["S", 0.4221, 0.6472, 0.004], ["S", 0.4219, 0.6475, 0.1334], ["Mo", 0.5892, 0.1484, 0.0681], ["S", 0.2557, 0.8127, 0.0037], ["S", 0.2568, 0.815, 0.1326], ["Mo", 0.756, 0.4809, 0.0691], ["S", 0.423, 0.1483, 0.0032], ["S", 0.4211, 0.1471, 0.1323], ["Mo", 0.9226, 0.8139, 0.0685], ["S", 0.5874, 0.4805, 0.0058], ["S", 0.5884, 0.4803, 0.1335], ["Mo", 0.9222, 0.3141, 0.0689], ["S", 0.5892, 0.9812, 0.0035], ["S", 0.5907, 0.9811, 0.1321], ["O", 0.9001, 0.7435, 0.3619], ["O", 0.4717, 0.3578, 0.5552], ["O", 0.4828, 0.2928, 0.4118], ["O", 0.6237, 0.6504, 0.5249], ["O", 0.2771, 0.2325, 0.7045], ["O", 0.1716, 0.9163, 0.7565], ["O", 0.188, 0.5618, 0.3291], ["Nb", 0.662, 0.3173, 0.4264], ["La", 0.9695, 0.1883, 0.6974], ["O", 0.084, 0.7152, 0.4297], ["O", 0.8629, 0.8074, 0.2464], ["La", 0.3099, 0.4831, 0.7055], ["O", 0.6324, 0.7477, 0.8947], ["Nb", 0.2312, 0.8578, 0.5743], ["O", 0.2379, 0.7221, 0.5255], ["La", 0.4141, 0.6717, 0.8368], ["La", 0.8632, 0.6429, 0.8172], ["Nb", 0.0408, 0.4867, 0.774], ["Nb", 0.0845, 0.3181, 0.5518], ["O", 0.1522, 0.1999, 0.4131], ["O", 0.3518, 0.8155, 0.3877], ["O", 0.7516, 0.4663, 0.58], ["O", 0.6914, 0.5296, 0.8916], ["O", 0.4998, 0.6228, 0.761], ["La", 0.5157, 0.2589, 0.3063], ["La", 0.8811, 0.1317, 0.4348], ["O", 0.8012, 0.2124, 0.6444], ["Nb", 0.6252, 0.537, 0.5829], ["O", 0.0294, 0.8182, 0.5361], ["O", 0.7373, 0.4989, 0.4564], ["O", 0.1358, 0.9104, 0.2488], ["O", 0.8974, 0.8514, 0.8608], ["La", 0.1707, 0.2862, 0.8632], ["O", 0.7416, 0.3628, 0.3562], ["La", 0.7718, 0.9705, 0.2743], ["O", 0.8464, 0.0797, 0.8514], ["O", 0.1436, 0.375, 0.7859], ["O", 0.5584, 0.1403, 0.2421], ["O", 0.7595, 0.0782, 0.3525], ["La", 0.3467, 0.8542, 0.7192], ["O", 0.323, 0.3157, 0.3074], ["O", 0.0691, 0.0932, 0.7837], ["O", 0.7785, 0.9985, 0.7461], ["O", 0.8706, 0.3068, 0.7606], ["O", 0.5307, 0.86, 0.3029], ["La", 0.2201, 0.5917, 0.4314], ["O", 0.619, 0.499, 0.2848], ["La", 0.8683, 0.9123, 0.5607], ["O", 0.6622, 0.8965, 0.5929], ["O", 0.5821, 0.2372, 0.87], ["O", 0.6332, 0.4441, 0.7862], ["Nb", 0.8882, 0.9663, 0.806], ["O", 0.9304, 0.5882, 0.2848], ["O", 0.4989, 0.5411, 0.6347], ["Nb", 0.5447, 0.944, 0.3742], ["O", 0.2069, 0.5085, 0.8928], ["La", 0.673, 0.1249, 0.8062], ["La", 0.6499, 0.7757, 0.6958], ["O", 0.9999, 0.3762, 0.4151], ["La", 0.4315, 0.5867, 0.3144], ["O", 0.6721, 0.7347, 0.3305], ["O", 0.8982, 0.1477, 0.5359], ["O", 0.9017, 0.9251, 0.4597], ["O", 0.0, 0.0169, 0.64], ["Nb", 0.2854, 0.1124, 0.7579], ["O", 0.6263, 0.8984, 0.4346], ["O", 0.1571, 0.3204, 0.6201], ["La", 0.2685, 0.1739, 0.6061], ["O", 0.2083, 0.0161, 0.3537], ["La", 0.4344, 0.7116, 0.5726], ["O", 0.777, 0.7039, 0.6276], ["La", 0.7083, 0.7219, 0.4242], ["La", 0.0039, 0.8195, 0.6793], ["La", 0.67, 0.1093, 0.5712], ["O", 0.9651, 0.598, 0.7359], ["Nb", 0.5303, 0.3644, 0.847], ["La", 0.1297, 0.9554, 0.4559], ["La", 0.953, 0.5861, 0.5107], ["O", 0.1576, 0.1934, 0.5239], ["O", 0.4242, 0.9179, 0.5929], ["O", 0.409, 0.7141, 0.6659], ["O", 0.4991, 0.8943, 0.7922], ["O", 0.0794, 0.4455, 0.6913], ["O", 0.9917, 0.4232, 0.56], ["O", 0.8412, 0.2104, 0.2431], ["O", 0.2387, 0.6438, 0.7694], ["O", 0.4489, 0.1104, 0.7443], ["O", 0.0818, 0.697, 0.6178], ["O", 0.4281, 0.5611, 0.4069], ["O", 0.4137, 0.4435, 0.8713], ["O", 0.3308, 0.2042, 0.8273], ["O", 0.9895, 0.5289, 0.8416], ["O", 0.2869, 0.0252, 0.531], ["O", 0.535, 0.1073, 0.3783], ["La", 0.3671, 0.3652, 0.471], ["Nb", 0.1714, 0.1615, 0.3404], ["Nb", 0.8024, 0.6596, 0.2959], ["O", 0.2445, 0.4691, 0.5139], ["O", 0.8422, 0.798, 0.7536], ["La", 0.9495, 0.3765, 0.3183], ["O", 0.7057, 0.2138, 0.4758], ["O", 0.2377, 0.9642, 0.6437], ["O", 0.0073, 0.1244, 0.3077], ["La", 0.9001, 0.4576, 0.6513], ["La", 0.1351, 0.763, 0.3345], ["H", 0.5341, 0.0608, 0.2187], ["H", 0.0336, 0.8785, 0.2429], ["H", 0.7498, 0.2032, 0.2368], ["H", 0.1717, 0.9093, 0.2128], ["H", 0.6344, 0.6599, 0.8997], ["H", 0.7173, 0.5009, 0.9249], ["H", 0.7329, 0.8178, 0.8923], ["H", 0.127, 0.5221, 0.8865]]}, "definitions": "The barrier for holes is the channel's valence edge less the insulator's, and that for electrons is the insulator's conduction edge less the channel's. By our own rule, the glass's valence edge passes over one filled level for every 20 anions, which in oxides usually puts it 0.2 to 0.7 eV under the highest, and with nitrogen can put it further. Its conduction edge passes over up to as many empty levels that are spread over fewer than ten atoms.", "run_times": ["r²SCAN and HSE06 on the channel in our DFT code, 2 runs (3 to 12 atoms): 8 to 30 s each on 16 vCPUs (AMD EPYC, Intel Xeon).", "melt, quench and vibrations of the glass with PET-MAD, 6 runs (95 atoms): 1,487 to 1,831 s each on 4 vCPUs (AMD EPYC, Intel Xeon).", "r²SCAN relaxation of the glass in our DFT code, 6 runs (95 atoms): 283 to 873 s each on 16 vCPUs (AMD EPYC, Intel Xeon).", "levels of the glass in our DFT code, once with HSE06 and twice with dielectric-dependent PBE0, 6 runs (95 atoms): 254 to 528 s each on 16 vCPUs (AMD EPYC, Intel Xeon).", "melt and quench of the film with PET-MAD, 16 runs (113 atoms): 694 to 1,954 s each on 4 vCPUs (AMD EPYC, Intel Xeon).", "relaxation of the sheet on the film with PET-MAD and D3, 16 runs (149 atoms): 241 to 1,990 s each on 4 vCPUs (AMD EPYC, Intel Xeon).", "r²SCAN+rVV10 relaxation of the stack in our DFT code, 16 runs (149 atoms): 72 to 165 s each on 16 vCPUs (AMD EPYC)."]}